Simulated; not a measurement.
{"formula": "Ba4LaTiNb3O15", "space_group": "P3m1", "property": "phonon spectrum", "method": {"name": "harmonic phonons by finite displacements in r²SCAN", "program": "Our DFT code for the forces and phonopy 4.13 for the interpolation, with our own scripts for the force constants and sums", "known_error": "In our tests of r²SCAN, 11 of 136 crystals with a measured structure had an imaginary mode, and in 7 crystals whose lowest mode was at 20i to 73i cm⁻¹, VASP's lay within 9 cm⁻¹ of it."}, "notes": ["The force constants are from frozen waves at 4 distinct wavevectors, on a superlattice that is at least 11 Å across.", "The LO–TO splitting is from Born charges and ε∞ found by perturbation theory in our DFT code with r²SCAN.", "The optical frequencies at Γ are without the shift of the longitudinal modes.", "The zone's boundary is listed only where a wave doubles the cell.", "The dispersion's lines are in the reciprocal axes of the conventional cell, and run from Γ up to the wave that doubles the primitive cell. A point with * is interpolated, which is least sure for the lowest branches, and can make a real mode imaginary. At ζ = 0 the longitudinal modes have their shift for that direction.", "A negative frequency is an imaginary one.", "The remaining notes are on the crystal's structure and ground state.", "In a wide-gap oxide of Ti, V, Nb, Ta, Mo or W, the gap in r²SCAN is typically 0 to 15% below the measured edge of absorption, by our tests."], "caution": "Some of these results are doubtful; see the notes after them.", "structure": {"cell": {"a": 5.74, "c": 11.68}, "sites": [["Ba", "1a", 0, 0, 0], ["Ba", "1a", 0, 0, 0.3691], ["Ba", "1b", "1/3", "2/3", 0.1486], ["Ba", "1c", "2/3", "1/3", 0.5771], ["La", "1b", "1/3", "2/3", 0.7879], ["Ti", "1a", 0, 0, 0.6806], ["Nb", "1b", "1/3", "2/3", 0.4761], ["Nb", "1c", "2/3", "1/3", 0.259], ["Nb", "1c", "2/3", "1/3", 0.8844], ["O", "3d", 0.1695, 0.8305, 0.5827], ["O", "3d", 0.4967, 0.5033, 0.9532], ["O", "3d", 0.4977, 0.5023, 0.3844], ["O", "3d", 0.8311, 0.1689, 0.1858], ["O", "3d", 0.8359, 0.1641, 0.7691]], "relaxed_in": "r²SCAN", "starting_structure": "a calculated one from the Materials Project"}, "values": {"has_imaginary_modes": true, "most_imaginary_frequency_cm-1": -99, "most_imaginary_at": "A", "highest_frequency_cm-1": 856, "optical_frequencies_at_gamma_cm-1": [-97, -74, -74, 43, 43, 78, 78, 87, 92, 92, 100, 105, 108, 116, 116, 118, 122, 122, 141, 153, 153, 160, 160, 171, 172, 172, 184, 184, 203, 224, 224, 225, 234, 241, 241, 263, 263, 274, 302, 302, 307, 320, 340, 340, 356, 356, 390, 390, 416, 419, 419, 426, 442, 448, 485, 485, 521, 521, 534, 534, 552, 646, 646, 689, 689, 739, 776, 820, 853], "highest_longitudinal_frequency_at_gamma_cm-1": 856, "frequencies_at_zone_boundary_cm-1": {"A": [-99, -75, -75, 38, 38, 45, 45, 56, 56, 66, 83, 101, 107, 107, 109, 109, 110, 111, 120, 124, 124, 141, 153, 153, 160, 160, 169, 169, 180, 188, 188, 201, 227, 227, 227, 237, 237, 240, 256, 256, 274, 316, 316, 318, 341, 341, 346, 346, 393, 393, 410, 419, 419, 422, 429, 444, 449, 485, 485, 521, 521, 534, 534, 646, 646, 689, 689, 692, 741, 781, 821, 856], "M": [-32, 35, 66, 73, 73, 77, 78, 88, 90, 93, 98, 103, 104, 107, 108, 113, 120, 140, 142, 148, 150, 164, 164, 171, 174, 182, 187, 188, 209, 212, 217, 225, 227, 245, 246, 255, 272, 278, 284, 291, 297, 310, 329, 330, 332, 338, 340, 345, 365, 367, 396, 403, 407, 422, 441, 444, 452, 470, 482, 504, 513, 533, 536, 592, 647, 689, 728, 736, 764, 783, 805, 838], "L": [-31, 34, 64, 72, 76, 77, 77, 78, 90, 98, 99, 103, 105, 106, 109, 121, 121, 137, 144, 145, 148, 160, 163, 172, 177, 183, 184, 186, 210, 211, 219, 223, 232, 239, 248, 251, 273, 284, 286, 299, 300, 304, 318, 319, 336, 336, 345, 352, 363, 367, 395, 402, 406, 424, 444, 448, 449, 466, 482, 502, 513, 532, 536, 592, 647, 689, 726, 740, 764, 780, 805, 838]}, "dispersion_cm-1": {"(ζ, 0, 0)": {"ζ = 0": [-97, -74, -35, 0, 0, 0, 43, 73, 78, 82, 87, 92, 100, 105, 107, 108, 116, 116, 118, 122, 141, 149, 153, 160, 160, 168, 171, 172, 173, 184, 203, 219, 224, 225, 234, 241, 241, 263, 263, 274, 300, 302, 307, 320, 340, 340, 356, 356, 390, 390, 411, 416, 419, 425, 426, 442, 448, 485, 485, 521, 530, 534, 552, 588, 646, 664, 689, 739, 772, 776, 820, 853], "ζ = 1/4*": [-60, -53, 42, 55, 61, 72, 73, 81, 87, 92, 97, 101, 103, 107, 110, 113, 121, 121, 123, 139, 142, 153, 156, 168, 168, 175, 181, 189, 190, 198, 218, 219, 222, 228, 238, 243, 254, 270, 271, 290, 296, 301, 314, 322, 324, 332, 353, 355, 376, 382, 406, 410, 413, 421, 438, 447, 456, 472, 483, 505, 517, 533, 549, 594, 647, 689, 701, 736, 770, 778, 814, 847], "ζ = 1/2": [-32, 35, 66, 73, 73, 77, 78, 88, 90, 93, 98, 103, 104, 107, 108, 113, 120, 140, 142, 148, 150, 164, 164, 171, 174, 182, 187, 188, 209, 212, 217, 225, 227, 245, 246, 255, 272, 278, 284, 291, 297, 310, 329, 330, 332, 338, 340, 345, 365, 367, 396, 403, 407, 422, 441, 444, 452, 470, 482, 504, 513, 533, 536, 592, 647, 689, 728, 736, 764, 783, 805, 838]}, "(ζ, ζ, 0)": {"ζ = 0": [-97, -74, -35, 0, 0, 0, 43, 73, 78, 82, 87, 92, 100, 105, 107, 108, 116, 116, 118, 122, 141, 149, 153, 160, 160, 168, 171, 172, 173, 184, 203, 219, 224, 225, 234, 241, 241, 263, 263, 274, 300, 302, 307, 320, 340, 340, 356, 356, 390, 390, 411, 416, 419, 425, 426, 442, 448, 485, 485, 521, 530, 534, 552, 588, 646, 664, 689, 739, 772, 776, 820, 853], "ζ = 1/3*": [32, 44, 69, 74, 76, 79, 88, 90, 90, 94, 99, 102, 105, 112, 113, 117, 120, 134, 142, 150, 161, 164, 167, 183, 191, 196, 202, 202, 208, 215, 215, 223, 230, 246, 250, 256, 264, 274, 281, 289, 309, 310, 318, 326, 329, 343, 352, 354, 362, 364, 373, 395, 408, 421, 443, 444, 447, 464, 491, 498, 516, 531, 535, 596, 646, 686, 732, 748, 762, 776, 800, 835], "ζ = 1/2": [-32, 35, 66, 73, 73, 77, 78, 88, 90, 93, 98, 103, 104, 107, 108, 113, 120, 140, 142, 148, 150, 164, 164, 171, 174, 182, 187, 188, 209, 212, 217, 225, 227, 245, 246, 255, 272, 278, 284, 291, 297, 310, 329, 330, 332, 338, 340, 345, 365, 367, 396, 403, 407, 422, 441, 444, 452, 470, 482, 504, 513, 533, 536, 592, 647, 689, 728, 736, 764, 783, 805, 838]}, "(0, 0, ζ)": {"ζ = 0": [-97, -74, -74, 0, 0, 0, 43, 43, 78, 78, 92, 92, 94, 105, 108, 116, 116, 117, 122, 122, 122, 152, 153, 153, 160, 160, 171, 172, 172, 184, 184, 203, 224, 224, 225, 237, 241, 241, 263, 263, 274, 302, 302, 319, 340, 340, 356, 356, 390, 390, 408, 419, 419, 423, 430, 444, 448, 485, 485, 521, 521, 534, 534, 646, 646, 689, 689, 692, 739, 782, 821, 856], "ζ = 1/4*": [-98, -74, -74, 23, 23, 39, 44, 44, 68, 68, 92, 100, 100, 104, 110, 114, 114, 114, 121, 123, 123, 145, 153, 153, 160, 160, 170, 170, 177, 186, 186, 202, 225, 225, 226, 238, 240, 240, 259, 259, 274, 309, 309, 318, 340, 340, 352, 352, 392, 392, 409, 419, 419, 422, 430, 444, 449, 485, 485, 521, 521, 534, 534, 646, 646, 689, 689, 692, 740, 782, 821, 856], "ζ = 1/2": [-99, -75, -75, 38, 38, 45, 45, 56, 56, 66, 83, 101, 107, 107, 109, 109, 110, 111, 120, 124, 124, 141, 153, 153, 160, 160, 169, 169, 180, 188, 188, 201, 227, 227, 227, 237, 237, 240, 256, 256, 274, 316, 316, 318, 341, 341, 346, 346, 393, 393, 410, 419, 419, 422, 429, 444, 449, 485, 485, 521, 521, 534, 534, 646, 646, 689, 689, 692, 741, 781, 821, 856]}}, "density_of_states": {"bin_width_cm-1": 50, "percent_of_modes": [2, 12, 13, 11, 10, 7, 9, 5, 7, 4, 5, 1, 2, 2, 3, 3, 3, 0], "percent_imaginary": 1.9}, "mean_frequency_cm-1": null, "zero_point_energy_meV_per_atom": null, "vibrational_entropy_J_per_K_mol_atoms": null, "isochoric_heat_capacity_J_per_K_mol_atoms": null}, "ground_state": {"method": "r²SCAN", "program": "our DFT code", "energy_above_hull_meV_per_atom": 15, "magnetic_order": "none"}, "notes_on_the_results": {"notes": ["There are imaginary modes at 4 of the 4 wavevectors that were calculated. The lowest calculated mode is 99i cm⁻¹ at A. It has 100% of its kinetic energy on O, and moves the atoms mostly perpendicular to c. O moves furthest. So the crystal would distort at 0 K, unless zero-point motion prevents it. Heat can make such a structure stable, which harmonic phonons can't show.", "The sums over the modes don't count as values, since they need every mode to be real. With every imaginary mode, which is 1.9% of all, taken as a real one of the same size, the sums over the zone give a mean frequency of 306 cm⁻¹, a zero-point energy of 57.0 meV per atom, and at 298 K an entropy of 24.6 and a heat capacity of 20.2 J/(K·mol of atoms). The lowest gap in the spectrum runs from 556 to 588 cm⁻¹.", "The remaining notes are on the crystal's structure and ground state.", "Learned potentials relaxed some other structures of this formula and put them higher, and DFT didn't calculate them, so one may still be lower."]}, "run_times": {"this_property": ["Our DFT code, r²SCAN single point (24 atoms, 72 k-points): 33 s on 4 vCPUs (AMD EPYC).", "Our DFT code, r²SCAN single point, 143 runs: from 12 s (24 atoms, 72 k-points) to 42 s (48 atoms, 36 k-points) on 16 vCPUs, summing to 63 min.", "Our DFT code, r²SCAN DFPT permittivity and Born charges with their ground state (24 atoms, 36 k-points, further k-points of its own for the field's response): 19 s on 16 vCPUs (AMD EPYC).", "phonopy, phonon spectrum and thermal properties from given force constants (24 atoms): 8 s on 4 vCPUs (Intel Xeon).", "phonopy, phonon density of states from given force constants (24 atoms): 3 s on 4 vCPUs (Intel Xeon).", "phonopy, phonon dispersion from given force constants (24 atoms): 1 s on 4 vCPUs (Intel Xeon).", "Together these used 17 vCPU-hours."]}}